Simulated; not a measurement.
{"material": "amorphous SiO₂/largely crystalline HfO₂ with an oxide layer of P, at 3.6×10¹⁴ cations/cm²", "family": "thinner and thicker dipole layers between amorphous silica and largely crystalline hafnia", "design": {"dopant": "P", "codopant": null, "share": 50, "cations": 4}, "added_cations_1e14_per_cm2": {"P": 3.63}, "method": "Learned potentials made this structure. NEP89 quenched the two films, and PET-MAD relaxed them, and then, with every mass set to 25 u, melted the middle of the stack at 5000 K, held it at 3200 K for 4.5 ps, cooled it to 1400 K in 9 ps and then to 100 K, and relaxed it. r²SCAN at 500 eV (PAW, Γ point, dipole correction) then relaxed it for up to 12 steps, towards 0.12 eV/Å. Atoms tagged 0 stayed where the potentials put them, and those tagged 2 moved as one body. The undoped stacks' and crystalline oxides' values were calculated beforehand in the DFT code, with the same PAW files. A threshold shift is the vacuum step of a blank, which is the same stack with a layer of HfO₂, less this stack's. In trials with P alone, at eight cations a cell, no chain of bonds joined the silica to the hafnia in 3 of 16 cells. The shift of such a cell is that of two separate faces with the oxide between them, and not of a bonded gate stack. The blank's layer has as many cations as this one. What HSE06 adds to the blank is taken from a blank with eight. No cell was tested for whether bonds still join the silica to the hafnia.", "check_against_measurements": "At this dose the method failed its check. With La, Al and Y, mean shifts from the blank were 0.165 V off, where predicting no shift gives 0.166, though the three came out in the measured order. From the stack with no layer, which wasn't the check's zero, they were 0.05 V off. The measured values were interpolated or scaled from other doses, and the other elements and quantities are unchecked at this one. No measured shift was compared for P.", "limits": "There is no silicon channel, gate metal or fixed charge, and the layer was put at the interface by hand. The potentials have no explicit long-range electrostatics. PET-MAD's energies favour large dipoles more than r²SCAN's do, so it probably exaggerates differences between layers. The slab's free faces can set its gap. The melt's height is fixed by an assumed volume for each oxide, which the added thickness mostly repeats.", "note": "This is one small glass. Its step scatters from glass to glass by 0.6 to 1.2 V, depending on the layer, so only the mean of many is a prediction. A state's shares are as the DFT code divides it among the atoms, and another division would give other shares.", "zero_of_the_shifts": "The blank only adds HfO₂ to HfO₂, which should shift nothing, yet its vacuum step lies 0.21 ± 0.05 V from that of the stack with no layer, for an unknown cause. So the zero of these shifts is unsure by about that much, and those from the blank were mostly more negative than the measured ones.", "threshold_shift_of_all_cells_V": {"mean": -0.43, "standard_error": 0.091, "cells": 123, "mean_from_the_stack_with_no_layer": -0.207}, "r2SCAN": {"vacuum_step_hafnia_less_silica_eV": -0.623, "slab_gap_eV": 3.846, "highest_filled_state_shares": {"O": 0.95, "Si": 0.0, "Hf": 0.05, "P": 0.0}, "lowest_empty_state_shares": {"O": 0.42, "Si": 0.0, "Hf": 0.57, "P": 0.0}, "threshold_shift_V": -0.768, "largest_force_left_eV_per_angstrom": 0.106, "dopants": {"P": {"effective_coordination_number": 3.93, "oxygen_bond_angstrom": 1.533, "share_of_its_oxygens_on_Si": 0.27, "share_of_its_oxygens_on_Hf": 0.67}}, "Si_O_Si_bridges": 43, "oxygens_on_one_Si": 10, "O_O_bonds": 0}, "structure_from_the_learned_potentials": {"cell_angstrom": [10.5, 10.5, 29.0], "elements": "O O O O O O O O O O Si O O Si O Si O Si Si Si O O Si O Si Si O O O O O O O O O Si Si Si Si O O O O Si Si Si Si O O O O O O Si O Si Si Si O Si Si O O O Si O O O O O O O O O Hf O O Hf O O O O Hf Hf O Hf Hf O O O O O O O Hf Hf Hf O O O Hf O O O O Hf O O O O O Hf Hf O O O O Hf O O O Hf Hf O O Hf Hf O O O Hf O Hf O O Hf Hf O Hf O Hf O O O O O O O O P O O O P O O P P", "tags": "11111101011001100110110011000111111010000000110010101101010001010100000021221212222211112112111112211221111222121222221121212211222221111121221111111111111111", "positions_angstrom": [[1.758, 5.813, 12.325], [6.803, 6.466, 12.313], [9.854, 0.037, 11.112], [1.62, 0.441, 9.872], [9.825, 5.653, 11.381], [0.769, 2.23, 11.571], [4.453, 9.65, 6.985], [9.764, 1.091, 13.503], [8.537, 1.467, 6.536], [9.925, 9.212, 15.262], [3.39, 5.783, 12.257], [7.376, 3.233, 5.223], [0.946, 4.693, 7.225], [7.347, 2.51, 12.65], [5.775, 0.251, 10.92], [6.876, 3.673, 9.146], [5.668, 2.308, 6.748], [6.384, 10.288, 12.355], [1.877, 1.985, 10.393], [7.638, 4.477, 6.264], [7.591, 4.685, 10.193], [6.982, 2.106, 9.562], [7.037, 1.801, 6.008], [3.736, 7.984, 9.044], [4.25, 2.812, 12.274], [0.088, 10.352, 9.679], [4.227, 7.091, 6.637], [0.634, 2.072, 6.816], [2.06, 8.692, 7.118], [1.603, 7.798, 15.694], [4.161, 6.732, 13.304], [3.945, 6.02, 10.732], [8.627, 2.465, 11.659], [3.355, 2.329, 10.99], [10.473, 7.199, 13.593], [10.15, 5.696, 7.249], [0.09, 7.789, 15.115], [1.544, 3.213, 7.554], [5.978, 0.838, 9.395], [6.539, 0.26, 5.631], [0.088, 8.867, 8.95], [5.784, 6.479, 8.613], [7.687, 3.846, 7.762], [4.573, 2.698, 7.874], [7.072, 7.72, 11.359], [4.778, 7.038, 9.784], [0.469, 8.68, 7.368], [9.09, 5.178, 6.123], [5.66, 8.05, 10.662], [5.279, 3.87, 8.788], [7.439, 9.088, 12.142], [10.352, 9.984, 6.593], [3.757, 4.28, 12.689], [9.892, 1.444, 11.965], [9.738, 0.863, 8.723], [0.199, 5.869, 12.71], [5.798, 6.813, 7.006], [8.784, 5.814, 10.151], [4.536, 1.378, 8.83], [9.944, 0.983, 7.123], [3.575, 8.362, 7.455], [8.19, 7.314, 10.285], [6.461, 5.6, 6.177], [10.095, 4.63, 13.702], [6.073, 9.755, 6.848], [7.076, 1.005, 13.138], [9.519, 5.755, 8.742], [6.605, 8.215, 6.696], [3.15, 3.108, 7.213], [6.627, 10.364, 8.263], [1.504, 2.949, 9.142], [10.481, 7.232, 6.851], [4.604, 1.287, 21.96], [4.375, 8.834, 15.626], [1.101, 8.008, 23.349], [1.099, 9.262, 21.766], [9.401, 1.097, 16.964], [6.35, 5.424, 22.249], [4.602, 2.294, 18.972], [1.104, 6.536, 21.961], [6.35, 4.049, 23.719], [8.097, 9.264, 21.766], [9.851, 5.425, 22.249], [4.603, 2.756, 23.351], [9.789, 5.553, 20.221], [2.882, 1.134, 18.689], [10.359, 0.702, 15.304], [2.734, 7.902, 19.37], [8.1, 6.539, 21.959], [0.957, 2.416, 15.309], [1.853, 0.038, 14.992], [1.104, 4.011, 21.769], [7.18, 1.033, 18.896], [6.384, 7.878, 19.591], [5.986, 6.484, 14.084], [0.963, 8.971, 19.661], [2.796, 1.985, 15.133], [2.853, 1.609, 23.777], [2.85, 4.05, 23.727], [5.311, 9.783, 13.527], [9.138, 1.292, 18.873], [9.846, 1.61, 23.776], [2.853, 6.86, 23.777], [6.297, 5.271, 20.146], [9.134, 4.286, 15.996], [0.758, 4.213, 19.596], [5.849, 2.863, 16.562], [6.35, 9.3, 23.724], [8.101, 1.292, 21.951], [4.601, 6.539, 21.958], [2.794, 10.408, 20.23], [9.848, 0.174, 22.25], [4.653, 4.268, 19.635], [6.35, 6.858, 23.776], [9.851, 6.86, 23.775], [4.607, 9.263, 21.764], [4.598, 4.012, 21.768], [2.85, 0.174, 22.249], [2.846, 4.998, 20.078], [10.153, 0.08, 20.074], [1.1, 1.287, 21.966], [4.531, 8.622, 19.771], [4.602, 8.008, 23.349], [1.545, 10.042, 17.948], [2.851, 9.301, 23.718], [8.101, 2.758, 23.345], [5.755, 1.093, 17.604], [0.31, 5.061, 17.713], [8.101, 4.016, 21.763], [6.356, 1.607, 23.774], [8.1, 8.009, 23.35], [9.849, 4.052, 23.72], [6.353, 0.172, 22.248], [1.764, 2.647, 18.835], [9.82, 6.695, 16.093], [2.578, 9.362, 16.342], [8.172, 6.824, 19.671], [6.612, 8.194, 14.927], [1.101, 2.76, 23.353], [4.681, 10.034, 18.418], [2.852, 5.422, 22.254], [9.846, 9.301, 23.721], [6.223, 0.025, 15.844], [9.704, 3.012, 19.454], [7.965, 5.801, 14.434], [7.894, 3.356, 13.992], [4.838, 4.885, 17.696], [3.921, 1.836, 13.498], [9.741, 8.011, 19.316], [9.562, 5.5, 17.007], [8.349, 5.812, 17.865], [3.549, 3.689, 15.932], [5.562, 4.99, 15.317], [4.946, 4.101, 16.392], [3.559, 0.963, 16.717], [5.903, 3.018, 12.083], [8.753, 4.548, 14.481], [5.658, 9.391, 15.017]]}, "structure_after_r2SCAN": {"cell_angstrom": [10.5, 10.5, 29.0], "elements": "O O O O O O O O O O Si O O Si O Si O Si Si Si O O Si O Si Si O O O O O O O O O Si Si Si Si O O O O Si Si Si Si O O O O O O Si O Si Si Si O Si Si O O O Si O O O O O O O O O Hf O O Hf O O O O Hf Hf O Hf Hf O O O O O O O Hf Hf Hf O O O Hf O O O O Hf O O O O O Hf Hf O O O O Hf O O O Hf Hf O O Hf Hf O O O Hf O Hf O O Hf Hf O Hf O Hf O O O O O O O O P O O O P O O P P", "tags": "11111101011001100110110011000111111010000000110010101101010001010100000021221212222211112112111112211221111222121222221121212211222221111121221111111111111111", "positions_angstrom": [[1.766, 5.696, 12.333], [6.816, 6.399, 12.344], [9.856, -0.024, 11.102], [1.614, 0.428, 9.843], [9.848, 5.576, 11.367], [0.742, 2.178, 11.567], [4.453, 9.65, 6.985], [9.757, 0.965, 13.503], [8.537, 1.467, 6.536], [9.957, 9.003, 15.309], [3.398, 5.693, 12.253], [7.376, 3.233, 5.223], [0.946, 4.693, 7.225], [7.323, 2.399, 12.647], [5.784, 0.206, 10.901], [6.876, 3.673, 9.146], [5.668, 2.308, 6.748], [6.362, 10.204, 12.34], [1.855, 1.963, 10.387], [7.638, 4.477, 6.264], [7.599, 4.658, 10.203], [6.978, 2.105, 9.554], [7.037, 1.801, 6.008], [3.736, 7.984, 9.044], [4.238, 2.717, 12.268], [0.085, 10.341, 9.671], [4.227, 7.091, 6.637], [0.634, 2.072, 6.816], [2.06, 8.692, 7.118], [1.628, 7.548, 15.688], [4.187, 6.61, 13.317], [3.923, 5.983, 10.722], [8.603, 2.353, 11.662], [3.333, 2.281, 10.976], [10.453, 7.021, 13.627], [10.15, 5.696, 7.249], [0.101, 7.568, 15.158], [1.544, 3.213, 7.554], [5.978, 0.838, 9.395], [6.539, 0.26, 5.631], [0.088, 8.867, 8.95], [5.784, 6.479, 8.613], [7.687, 3.846, 7.762], [4.573, 2.698, 7.874], [7.069, 7.655, 11.391], [4.761, 7.014, 9.79], [0.469, 8.68, 7.368], [9.09, 5.178, 6.123], [5.652, 7.988, 10.7], [5.279, 3.87, 8.788], [7.452, 9.038, 12.134], [10.352, 9.984, 6.593], [3.783, 4.194, 12.674], [9.883, 1.364, 11.978], [9.738, 0.863, 8.723], [0.207, 5.726, 12.712], [5.798, 6.813, 7.006], [8.795, 5.781, 10.16], [4.536, 1.378, 8.83], [9.944, 0.983, 7.123], [3.575, 8.362, 7.455], [8.193, 7.27, 10.314], [6.461, 5.6, 6.177], [10.09, 4.459, 13.66], [6.073, 9.755, 6.848], [7.029, 0.91, 13.159], [9.519, 5.755, 8.742], [6.605, 8.215, 6.696], [3.15, 3.108, 7.213], [6.627, 10.364, 8.263], [1.504, 2.949, 9.142], [10.481, 7.232, 6.851], [4.529, 0.842, 21.977], [4.378, 8.623, 15.559], [1.026, 7.563, 23.366], [1.024, 8.817, 21.783], [9.45, 0.87, 16.954], [6.275, 4.978, 22.266], [4.572, 1.95, 19.01], [1.029, 6.091, 21.978], [6.275, 3.604, 23.736], [8.023, 8.819, 21.783], [9.776, 4.98, 22.266], [4.528, 2.311, 23.368], [9.704, 5.148, 20.234], [2.842, 0.78, 18.718], [10.389, 0.496, 15.288], [2.691, 7.539, 19.313], [8.026, 6.094, 21.976], [0.992, 2.204, 15.282], [1.872, -0.193, 15.001], [1.029, 3.566, 21.786], [7.176, 0.673, 18.83], [6.293, 7.506, 19.616], [5.992, 6.316, 14.118], [0.913, 8.599, 19.662], [2.817, 1.75, 15.135], [2.778, 1.164, 23.794], [2.776, 3.605, 23.744], [5.291, 9.639, 13.486], [9.132, 0.934, 18.862], [9.771, 1.165, 23.793], [2.778, 6.415, 23.794], [6.244, 4.864, 20.163], [9.144, 4.089, 15.962], [0.714, 3.863, 19.613], [5.84, 2.643, 16.596], [6.276, 8.855, 23.742], [8.026, 0.847, 21.968], [4.526, 6.094, 21.975], [2.761, 10.004, 20.235], [9.774, -0.271, 22.267], [4.585, 3.906, 19.658], [6.275, 6.413, 23.793], [9.776, 6.415, 23.792], [4.532, 8.818, 21.781], [4.523, 3.566, 21.785], [2.776, -0.271, 22.266], [2.776, 4.624, 20.114], [10.106, -0.313, 20.064], [1.025, 0.842, 21.983], [4.457, 8.288, 19.747], [4.528, 7.563, 23.366], [1.53, 9.717, 17.946], [2.776, 8.856, 23.735], [8.026, 2.313, 23.362], [5.71, 0.836, 17.611], [0.28, 4.759, 17.736], [8.026, 3.571, 21.78], [6.281, 1.162, 23.791], [8.025, 7.564, 23.367], [9.774, 3.607, 23.738], [6.278, -0.274, 22.266], [1.745, 2.302, 18.854], [9.848, 6.476, 16.154], [2.592, 9.108, 16.342], [8.107, 6.457, 19.725], [6.636, 8.052, 14.87], [1.026, 2.315, 23.37], [4.646, 9.72, 18.394], [2.777, 4.977, 22.271], [9.771, 8.856, 23.738], [6.186, -0.147, 15.802], [9.696, 2.625, 19.494], [7.987, 5.66, 14.427], [7.873, 3.23, 13.985], [4.747, 4.605, 17.742], [3.906, 1.706, 13.456], [9.706, 7.614, 19.363], [9.556, 5.257, 17.03], [8.321, 5.537, 17.859], [3.586, 3.472, 15.855], [5.598, 4.846, 15.41], [4.946, 3.887, 16.413], [3.539, 0.724, 16.744], [5.89, 2.923, 12.07], [8.762, 4.397, 14.466], [5.647, 9.22, 14.965]]}, "run_times": ["melt and quench of 2 cells with the learned potential PET-MAD, 64 runs (158 atoms): 2,179 to 6,415 s each on 4 vCPUs (AMD EPYC, Intel Xeon).", "r²SCAN relaxation, 128 runs (158 atoms): 103 to 735 s each on 16 vCPUs (AMD EPYC, Intel Xeon).", "HSE06 single point, 4 runs (158 atoms): 361 to 470 s each on 16 vCPUs (AMD EPYC)."]}